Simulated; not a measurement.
{"material": "NbS on Si(001)", "family": "metallic compounds on silicon and germanium", "design": {"semiconductor": "Si", "face": "(001)", "contact": "NbS"}, "name": "NbS on Si(001)", "semiconductor": "Si", "semiconductor_face": "(001)", "contact": "NbS", "contact_structure": "relaxed from COD 1539266", "contact_space_group": "P6_3/mmc", "spin": "none, so any magnetic order is left out", "terminating_element": null, "segregated_element": null, "method": "Periodic cells of alternating semiconductor and contact, each with two interfaces and its own orientation of the contact, which takes the strain. The learned potential PET-MAD chose each cell's endings and arrangement. Our DFT code then relaxed all but the semiconductor's middle in r²SCAN (PAW, 480 eV). A barrier joins r²SCAN's Fermi level to the bulk's HSE06 band edges through the electrostatic potential in that middle, with spin–orbit coupling in the valence edge. It and the interface energy are means of the cell's two interfaces. The interface energy is against the bulk semiconductor and the strained contact, whose strain energy is the learned potential's, at the chemical potentials given, and against the pure element for any added atoms. A relaxation has settled once its forces are under 0.12 eV/Å and the next step promises under 0.03 eV, or once they are under 0.35 eV/Å and two steps have gained under 0.03 eV.", "check_against_measurements": {"summary": "This method failed its comparison with measurements on such contacts. Against published barriers of 12 compound contacts on Si and Ge, half of them sputtered nitrides and most with one reading, it was 0.30 eV off (root mean square). The difference between two contacts was 0.36 eV off, which is worse than the 0.26 eV of predicting none, and had the right sign in only 7 of 18 pairs that differ by 0.2 eV or more. Three of the nitrides, including the worst miss, had an amorphous layer at the interface, which the calculation lacks, but it fails without them too. SiGe and interface energies are unchecked. So these values are this method's, and aren't known to be a real contact's.", "properties": {}}, "notes": ["with one cell, the barrier is that of the arrangement found, and another search could give a different one", "every interface is clean and at 0 K; the search lets the outer 3 to 4 Å of each crystal mix, which for a reactive metal can take up most or all of the contact, as that may be only 11 Å thick", "the search is short and can miss the lowest arrangement, and the barriers have no image lowering or band bending", "the k-mesh is shifted to leave out the zone's centre, so states at a band's very edge aren't sampled; a negative barrier means that the Fermi level lies in the band, and its size is rough", "VASP supplied the band edges' small steps from the k-mesh to the true extrema, and the spin–orbit shift"], "electron_barrier_eV": 0.3, "hole_barrier_eV": 0.82, "hse06_band_gap_eV": 1.12, "interface_energy_J_per_m2": 0.74, "values_are": "means over the cells", "cells_without_a_result": 0, "barrier_standard_error_eV": 0.14, "barrier_standard_error_is": "from the 0.14 eV by which such a contact's cells usually scatter", "chemical_potentials_against_the_elements_eV": {"Si": 0.0, "Nb": -1.07, "S": -1.07}, "cells": [{"contact_face": "(0001)", "contact_strains_percent": [-1.0, -4.8], "area_angstrom2": 44.4, "formula": "Nb25S30Si48", "electron_barrier_eV": 0.3, "hole_barrier_eV": 0.82, "interface_energy_J_per_m2": 0.74, "k_mesh": [6, 4, 1], "largest_force_eV_per_angstrom": 0.073, "relaxation_settled": true, "thickest_mixed_layer_angstrom": 0.0, "contact_atoms": 55, "contact_atoms_over_3.6_angstrom_from_the_semiconductors": 45, "structure_from_the_learned_potential": {"lattice_angstrom": [[3.846, 3.846, 0.0], [-7.693, 3.846, 0.0], [0.408, 0.492, 41.459]], "species": ["Nb", "Nb", "Nb", "Nb", "Nb", "S", "S", "S", "S", "S", "Si", "Si", "Si", "Si", "Si", "Si", "Si", "Si", "Si", "Si", "Si", "Si", "Si", "Si", "Si", "Si", "Si", "Si", "Si", "Si", "Si", "Si", "Si", "Si", "Si", "Si", "Si", "Si", "Si", "Si", "Si", "Si", "Si", "Si", "Si", "Si", "Si", "Si", "Si", "Si", "Si", "Si", "Si", "Si", "Si", "Si", "Si", "Si", "S", "S", "S", "S", "S", "Nb", "Nb", "Nb", "Nb", "Nb", "S", "S", "S", "S", "S", "Nb", "Nb", "Nb", "Nb", "Nb", "S", "S", "S", "S", "S", "Nb", "Nb", "Nb", "Nb", "Nb", "S", "S", "S", "S", "S", "Nb", "Nb", "Nb", "Nb", "Nb", "S", "S", "S", "S", "S"], "cartesian_positions_angstrom": [[-3.296, 3.816, -13.8], [-0.948, 1.476, -13.794], [-0.153, 4.536, -13.773], [-2.495, 6.867, -13.726], [2.078, 2.237, -13.732], [-4.487, 2.463, -12.184], [-3.816, 5.542, -12.161], [1.573, 4.018, -12.15], [-1.446, 3.263, -12.194], [0.734, 1.001, -12.092], [0.097, 2.216, -10.296], [-3.881, 2.671, -10.023], [-3.839, 5.083, -9.97], [-1.865, 1.912, -8.986], [1.907, 1.909, -8.828], [-1.911, 5.783, -8.803], [1.93, 3.873, -7.537], [-1.854, 3.808, -7.506], [-5.837, 3.852, -7.433], [-3.832, 3.84, -6.149], [3.801, 3.857, -6.099], [0.034, 3.844, -6.122], [-3.846, 5.77, -4.76], [0.0, 1.923, -4.76], [0.0, 5.77, -4.76], [-1.923, 1.923, -3.4], [-1.923, 5.77, -3.4], [1.923, 1.923, -3.4], [-1.923, 3.846, -2.04], [-5.77, 3.846, -2.04], [1.923, 3.846, -2.04], [3.846, 3.846, -0.68], [0.0, 3.846, -0.68], [-3.846, 3.846, -0.68], [0.0, 1.923, 0.68], [0.0, 5.77, 0.68], [-3.846, 5.77, 0.68], [-1.923, 5.77, 2.04], [1.923, 1.923, 2.04], [-1.923, 1.923, 2.04], [-5.77, 3.846, 3.4], [1.923, 3.846, 3.4], [-1.923, 3.846, 3.4], [0.0, 3.846, 4.76], [-3.846, 3.846, 4.76], [0.0, 0.0, 4.76], [-0.033, 5.772, 6.124], [-3.8, 5.759, 6.098], [-0.017, 1.93, 6.147], [-5.704, 5.767, 7.427], [-1.992, 1.962, 7.511], [-1.93, 5.744, 7.538], [1.912, 3.83, 8.803], [-5.752, 3.866, 8.821], [-1.981, 3.857, 8.99], [-0.005, 0.686, 9.967], [0.036, 3.096, 10.023], [-3.947, 3.549, 10.291], [-4.559, 4.762, 12.097], [-1.555, 5.591, 12.157], [-0.012, 0.22, 12.163], [0.659, 3.304, 12.184], [-2.375, 2.497, 12.208], [2.513, 2.736, 13.729], [-5.905, 3.533, 13.738], [0.168, 5.071, 13.782], [-2.885, 4.288, 13.802], [-0.517, 1.949, 13.806], [-3.404, 6.08, 15.581], [-4.175, 2.984, 15.597], [1.99, 4.495, 15.584], [1.232, 1.447, 15.588], [-1.1, 3.737, 15.606], [2.522, 2.743, 17.287], [-5.944, 3.527, 17.281], [0.213, 5.05, 17.271], [-0.545, 1.959, 17.278], [-2.88, 4.292, 17.281], [-4.636, 4.816, 19.026], [-1.559, 5.585, 19.016], [0.744, 3.279, 19.018], [-0.019, 0.201, 19.026], [-2.329, 2.508, 19.012], [2.518, 2.748, 20.734], [-5.936, 3.509, 20.738], [0.214, 5.052, 20.737], [-0.561, 1.978, 20.736], [-2.857, 4.278, 20.736], [-3.399, 6.054, 22.444], [-4.162, 2.976, 22.452], [1.987, 4.516, 22.453], [1.218, 1.438, 22.443], [-1.09, 3.747, 22.458], [2.523, 2.728, 24.188], [-5.939, 3.514, 24.182], [0.211, 5.052, 24.197], [-0.54, 1.965, 24.188], [-2.875, 4.299, 24.191], [-4.648, 4.808, 25.883], [-1.56, 5.606, 25.884], [0.756, 3.271, 25.872], [-0.015, 0.175, 25.888], [-2.32, 2.516, 25.862]]}, "structure_relaxed_in_r2scan": {"lattice_angstrom": [[3.846, 3.846, 0.0], [-7.693, 3.846, 0.0], [0.519, 0.469, 41.19]], "species": ["Nb", "Nb", "Nb", "Nb", "Nb", "S", "S", "S", "S", "S", "Si", "Si", "Si", "Si", "Si", "Si", "Si", "Si", "Si", "Si", "Si", "Si", "Si", "Si", "Si", "Si", "Si", "Si", "Si", "Si", "Si", "Si", "Si", "Si", "Si", "Si", "Si", "Si", "Si", "Si", "Si", "Si", "Si", "Si", "Si", "Si", "Si", "Si", "Si", "Si", "Si", "Si", "Si", "Si", "Si", "Si", "Si", "Si", "S", "S", "S", "S", "S", "Nb", "Nb", "Nb", "Nb", "Nb", "S", "S", "S", "S", "S", "Nb", "Nb", "Nb", "Nb", "Nb", "S", "S", "S", "S", "S", "Nb", "Nb", "Nb", "Nb", "Nb", "S", "S", "S", "S", "S", "Nb", "Nb", "Nb", "Nb", "Nb", "S", "S", "S", "S", "S"], "cartesian_positions_angstrom": [[-3.423, 3.87, -13.817], [-0.954, 1.576, -13.802], [-0.243, 4.476, -13.775], [-2.509, 6.892, -13.724], [1.927, 2.195, -13.711], [-4.544, 2.461, -12.172], [-3.907, 5.569, -12.156], [1.49, 4.027, -12.182], [-1.577, 3.28, -12.176], [0.627, 1.011, -12.015], [0.088, 2.326, -10.249], [-3.899, 2.672, -10.011], [-3.867, 5.092, -9.963], [-1.874, 1.928, -8.962], [1.882, 1.893, -8.809], [-1.935, 5.784, -8.799], [1.928, 3.869, -7.532], [-1.866, 3.813, -7.49], [-5.839, 3.847, -7.419], [-3.838, 3.84, -6.143], [3.798, 3.859, -6.094], [0.031, 3.842, -6.12], [-3.846, 5.77, -4.76], [0.0, 1.923, -4.76], [0.0, 5.77, -4.76], [-1.923, 1.923, -3.4], [-1.923, 5.77, -3.4], [1.923, 1.923, -3.4], [-1.923, 3.846, -2.04], [-5.77, 3.846, -2.04], [1.923, 3.846, -2.04], [3.846, 3.846, -0.68], [0.0, 3.846, -0.68], [-3.846, 3.846, -0.68], [0.0, 1.923, 0.68], [0.0, 5.77, 0.68], [-3.846, 5.77, 0.68], [-1.923, 5.77, 2.04], [1.923, 1.923, 2.04], [-1.923, 1.923, 2.04], [-5.77, 3.846, 3.4], [1.923, 3.846, 3.4], [-1.923, 3.846, 3.4], [0.0, 3.846, 4.76], [-3.846, 3.846, 4.76], [0.0, 0.0, 4.76], [-0.046, 5.774, 6.115], [-3.801, 5.757, 6.086], [-0.008, 1.931, 6.141], [-5.7, 5.771, 7.413], [-1.991, 1.954, 7.479], [-1.94, 5.751, 7.53], [1.924, 3.833, 8.792], [-5.737, 3.88, 8.804], [-1.982, 3.84, 8.952], [0.009, 0.675, 9.955], [0.042, 3.097, 9.998], [-3.942, 3.446, 10.24], [-4.493, 4.76, 12.004], [-1.511, 5.593, 12.176], [0.042, 0.205, 12.146], [0.681, 3.314, 12.156], [-2.288, 2.492, 12.171], [2.485, 2.724, 13.711], [-5.792, 3.582, 13.7], [0.222, 5.138, 13.765], [-2.913, 4.194, 13.793], [-0.438, 1.909, 13.802], [-3.353, 6.087, 15.447], [-4.154, 2.977, 15.546], [2.032, 4.476, 15.491], [1.286, 1.445, 15.524], [-1.072, 3.723, 15.516], [2.599, 2.723, 17.236], [-5.941, 3.524, 17.202], [0.264, 5.044, 17.191], [-0.509, 1.918, 17.216], [-2.863, 4.322, 17.214], [-4.603, 4.802, 18.916], [-1.526, 5.573, 18.894], [0.778, 3.266, 18.878], [0.006, 0.198, 18.939], [-2.305, 2.51, 18.868], [2.536, 2.749, 20.607], [-5.886, 3.492, 20.58], [0.248, 5.045, 20.593], [-0.539, 1.994, 20.588], [-2.811, 4.25, 20.597], [-3.355, 6.044, 22.247], [-4.126, 2.976, 22.304], [2.023, 4.517, 22.287], [1.252, 1.44, 22.268], [-1.044, 3.734, 22.315], [2.589, 2.722, 23.98], [-5.947, 3.52, 23.946], [0.237, 5.046, 23.992], [-0.488, 1.92, 23.968], [-2.839, 4.319, 23.966], [-4.634, 4.798, 25.657], [-1.532, 5.613, 25.687], [0.803, 3.264, 25.635], [0.003, 0.156, 25.733], [-2.277, 2.518, 25.669]]}}], "notes_on_the_results": {"notes": ["the chemical potentials given are in the middle of the range that the two crystals allow; the search could add or remove atoms at those, as if from a reservoir, and the interface energy includes what that gained; had the two crystals been their only source, with pure elements left over, the same cells would give about 1.7 J/m², or less if those elements reacted in turn"]}, "run_times": ["structure search with the learned potential PET-MAD (103 atoms): 521 s on 16 vCPUs (AMD EPYC).", "r²SCAN relaxation in our DFT code (103 atoms): 147 s on 16 vCPUs (AMD EPYC).", "r²SCAN single point in our DFT code (103 atoms): 257 s on 16 vCPUs (AMD EPYC)."]}